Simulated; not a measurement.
{"material": "amorphous Hf₀.₇Ga₀.₃O₁.₈₅ on monolayer MoS₂", "family": "amorphous insulators on monolayer channels", "design": {"channel": "MoS2", "host": "Hf", "guest": "Ga", "share": 0.3, "nitrogen": 0}, "what": "one periodic stack of amorphous Hf₀.₇Ga₀.₃O₁.₈₅ and monolayer MoS₂, with two interfaces", "formula": "Ga12Hf28Mo12H8O78S24", "method": "A stack is periodic, with one perfect trigonal prismatic sheet of 12 formula units between the two faces of a film of the insulator. The film was melted and quenched alone by the learned potential PET-MAD, with every mass set to 25 u, and four hydrogens on each face, which extra anions balance (two H₂O in an oxide). Restraints kept it within 21 Å, the anions apart, and each hydrogen on an anion near its face. That potential, with D3's dispersion, laid the sheet on the film and set the stack's height. Then r²SCAN+rVV10 relaxed its atoms for up to about eight steps at Γ, and r²SCAN at one other k-point lined up the sheet and the film's middle by the potentials at their atoms. The insulator's edges are medians over 6 cells of the glass alone, which PET-MAD quenched and r²SCAN relaxed. They are from PBE0 with 1/ε∞ of exact exchange, in one snapshot of PET-MAD's zero-point and 300 K vibrations. The sheet is cut from the 2H crystal, as r²SCAN+rVV10 relaxes that. Its edges are the free sheet's in HSE06, each moved as spin–orbit coupling moves r²SCAN's. The code is our DFT code, but for the crystal, the spin–orbit shifts and the glass's ε∞, which are VASP's.", "check_against_measurements": {"summary": "This method failed its check, against 20 barriers for holes by photoemission on MoS₂ and WS₂ of one or more layers. A change of insulator was 1.31 eV off (root mean square), where 0.5 was allowed and predicting no change gives 1.28. The values were 1.0 eV off, and the worst, one each of TiO₂ and ZnO, 2.5 eV. Three changes of channel on silica were 0.95 eV off, against 0.57. Six conduction edges by internal photoemission were from 0.4 eV too low to 1.4 eV too high. These figures are from before hydrogen was tethered to the anions in the melt. The channel's gap, which the barrier for electrons subtracts, is unchecked, as are the density, the permittivity and the bonds.", "properties": {}}, "caveats": ["The barriers rest on the dipoles of the film's faces, which the potential and the assumed amount of hydrogen set, and the standard errors leave that out. The potential feels no long-range field, and nothing keeps a film unpolarised. So a stack's barriers are for the film's middle, between faces whose own can differ by 2 eV. An insulator that is grown on a sheet may meet it quite differently, and its screening of the sheet's gap isn't included.", "A stack has a gap if r²SCAN gives it over 0.3 eV at its one k-point. The others are averaged in, and the mean is unsound if they are the majority.", "By our own rule, a cell is partly crystallised if its cations' strongest Bragg peak is over half a perfect crystal's. Glassy ones have 0.15 to 0.4 of it, and some lie between.", "The hybrid's gaps of these glasses can miss those of real films by about 2 eV either way. Silica's is 9.9 eV against a measured 8.9 (Afanas'ev and Stesmans, 2000).", "The quick quench leaves defects in some films, such as molecules of water, or silicon with under four anions."], "against_photoemission": "This very pair wasn't compared. In the check's HfO₂ on multilayer MoS₂, the barrier for holes is 0.19 eV above the median of 2 series of measurements (whose values span 0.2 eV). This design may miss by another amount.", "this_stack": {"electron_barrier_ev": 1.767, "hole_barrier_ev": 2.113, "r2scan_gap_at_one_k_point_ev": 2.129}, "mean_of_all_stacks": {"electron_barrier_ev": 1.877, "hole_barrier_ev": 2.002, "percent_with_a_gap": 100.0}, "partly_crystallised": false, "strongest_bragg_peak_of_the_cations": 0.26, "closest_pair_across_without_hydrogen": {"atoms": "S–O", "angstrom": 2.81}, "hydrogens_on_no_anion": 0, "oxygens_with_two_or_more_hydrogens": 0, "quench_ps": 14.4, "structure_from_learned_potential": {"lattice_angstrom": [[11.0, 0.0, 0.0], [-5.5, 9.526, 0.0], [0.0, 0.0, 25.232]], "sites_fractional": [["Mo", 0.1677, 0.6734, 0.0557], ["S", 0.8348, 0.3402, 0.9948], ["S", 0.8358, 0.3422, 0.118], ["Mo", 0.3341, 0.0072, 0.056], ["S", 0.0016, 0.6741, 0.9942], ["S", 0.0021, 0.6747, 0.1173], ["Mo", 0.1666, 0.1732, 0.0559], ["S", 0.8347, 0.8411, 0.9941], ["S", 0.834, 0.8403, 0.1173], ["Mo", 0.3336, 0.507, 0.0556], ["S", 0.0007, 0.1737, 0.9944], ["S", 0.001, 0.1737, 0.1176], ["Mo", 0.5006, 0.8402, 0.0559], ["S", 0.1669, 0.5066, 0.9942], ["S", 0.1682, 0.5077, 0.1175], ["Mo", 0.5007, 0.3407, 0.056], ["S", 0.1671, 0.0071, 0.9943], ["S", 0.1671, 0.0074, 0.1175], ["Mo", 0.6674, 0.6741, 0.0555], ["S", 0.3335, 0.3398, 0.9942], ["S", 0.3334, 0.3408, 0.1173], ["Mo", 0.8345, 0.0072, 0.056], ["S", 0.5003, 0.6741, 0.9941], ["S", 0.5003, 0.6734, 0.1171], ["Mo", 0.6683, 0.1741, 0.0569], ["S", 0.3342, 0.8402, 0.9944], ["S", 0.3341, 0.8403, 0.1174], ["Mo", 0.8351, 0.5078, 0.056], ["S", 0.5039, 0.1755, 0.9957], ["S", 0.4998, 0.1746, 0.118], ["Mo", 0.0009, 0.8405, 0.0558], ["S", 0.6682, 0.5073, 0.9941], ["S", 0.6671, 0.5075, 0.1172], ["Mo", 0.0015, 0.3403, 0.0562], ["S", 0.6675, 0.0077, 0.9948], ["S", 0.6674, 0.0059, 0.1178], ["O", 0.6761, 0.4209, 0.5581], ["Hf", 0.9592, 0.9037, 0.8082], ["O", 0.4268, 0.778, 0.3317], ["Hf", 0.1188, 0.4673, 0.5913], ["O", 0.1735, 0.8426, 0.3466], ["Hf", 0.9087, 0.3572, 0.7175], ["O", 0.4303, 0.8096, 0.6668], ["O", 0.0497, 0.938, 0.4396], ["O", 0.2016, 0.8358, 0.5063], ["O", 0.1966, 0.1823, 0.6808], ["Hf", 0.4022, 0.4453, 0.4437], ["O", 0.8739, 0.5825, 0.3503], ["O", 0.3429, 0.5664, 0.4984], ["O", 0.3755, 0.0664, 0.9001], ["O", 0.1503, 0.0299, 0.5346], ["O", 0.5129, 0.1437, 0.7773], ["Hf", 0.4032, 0.917, 0.7494], ["Hf", 0.7814, 0.7971, 0.6164], ["Hf", 0.1318, 0.9545, 0.6863], ["O", 0.5648, 0.6712, 0.5956], ["O", 0.8057, 0.701, 0.4361], ["O", 0.7621, 0.1889, 0.6733], ["O", 0.3017, 0.746, 0.4172], ["Ga", 0.7253, 0.0858, 0.4036], ["O", 0.6194, 0.4611, 0.765], ["O", 0.9947, 0.908, 0.6255], ["Ga", 0.1897, 0.2066, 0.5406], ["Hf", 0.7552, 0.3488, 0.6151], ["Hf", 0.9217, 0.4415, 0.3863], ["Hf", 0.1007, 0.6986, 0.8026], ["Hf", 0.7812, 0.5509, 0.4919], ["Hf", 0.1592, 0.2213, 0.7619], ["O", 0.4772, 0.6315, 0.405], ["O", 0.0251, 0.29, 0.7468], ["Hf", 0.6448, 0.9811, 0.6587], ["O", 0.8035, 0.3244, 0.3276], ["Ga", 0.3084, 0.3392, 0.646], ["O", 0.2538, 0.7085, 0.7486], ["O", 0.0298, 0.7805, 0.7322], ["O", 0.7833, 0.7499, 0.7654], ["O", 0.6273, 0.6917, 0.3054], ["O", 0.0237, 0.014, 0.7393], ["O", 0.9401, 0.6189, 0.5457], ["O", 0.2694, 0.4876, 0.6434], ["O", 0.5247, 0.9683, 0.5859], ["Ga", 0.5234, 0.6602, 0.5247], ["Hf", 0.0303, 0.293, 0.4761], ["Ga", 0.4172, 0.2999, 0.3458], ["Hf", 0.6153, 0.2183, 0.2994], ["O", 0.4317, 0.1697, 0.5106], ["O", 0.7909, 0.6436, 0.6554], ["O", 0.8858, 0.0844, 0.4918], ["O", 0.2084, 0.2775, 0.471], ["O", 0.2443, 0.6689, 0.5685], ["O", 0.5683, 0.6396, 0.8403], ["Ga", 0.4928, 0.2782, 0.5688], ["O", 0.5939, 0.0635, 0.3528], ["O", 0.4637, 0.8127, 0.8205], ["O", 0.4574, 0.3315, 0.8604], ["Ga", 0.5519, 0.2138, 0.4521], ["O", 0.9853, 0.7598, 0.8439], ["O", 0.0829, 0.2788, 0.5639], ["Hf", 0.1894, 0.6486, 0.4829], ["Hf", 0.3704, 0.9268, 0.364], ["Hf", 0.0544, 0.8212, 0.5626], ["O", 0.7381, 0.3947, 0.6972], ["O", 0.6452, 0.8402, 0.5005], ["O", 0.7775, 0.2308, 0.5634], ["Hf", 0.6479, 0.8208, 0.7831], ["Ga", 0.3428, 0.8343, 0.6076], ["Hf", 0.2906, 0.5875, 0.3673], ["O", 0.4698, 0.6466, 0.7498], ["O", 0.9724, 0.4454, 0.6439], ["O", 0.351, 0.3178, 0.5776], ["O", 0.7391, 0.9232, 0.3957], ["O", 0.1921, 0.8564, 0.6221], ["Ga", 0.475, 0.4598, 0.8054], ["O", 0.041, 0.4552, 0.5161], ["O", 0.8968, 0.2478, 0.4127], ["O", 0.3199, 0.396, 0.362], ["O", 0.1367, 0.4713, 0.4234], ["O", 0.1488, 0.0984, 0.827], ["O", 0.8511, 0.7965, 0.5378], ["O", 0.1798, 0.6087, 0.8459], ["O", 0.744, 0.3849, 0.4458], ["O", 0.5412, 0.2368, 0.634], ["Ga", 0.5912, 0.7773, 0.3578], ["O", 0.2888, 0.4285, 0.7991], ["O", 0.5857, 0.3957, 0.3053], ["O", 0.0082, 0.623, 0.439], ["O", 0.8101, 0.6101, 0.2287], ["O", 0.5726, 0.5324, 0.4933], ["Hf", 0.8394, 0.8846, 0.4667], ["Hf", 0.0006, 0.7722, 0.3883], ["O", 0.6308, 0.0931, 0.4642], ["O", 0.901, 0.8158, 0.3271], ["Hf", 0.6925, 0.0377, 0.5338], ["O", 0.6187, 0.1545, 0.2292], ["O", 0.7702, 0.9789, 0.6005], ["Hf", 0.5221, 0.2777, 0.7176], ["O", 0.0993, 0.5297, 0.3295], ["O", 0.3398, 0.0216, 0.7009], ["Ga", 0.3061, 0.6071, 0.7984], ["O", 0.3621, 0.2589, 0.7646], ["O", 0.937, 0.5202, 0.7635], ["O", 0.4794, 0.3216, 0.4166], ["O", 0.8072, 0.9366, 0.8315], ["O", 0.2657, 0.9148, 0.8054], ["O", 0.6103, 0.9636, 0.741], ["O", 0.6745, 0.8151, 0.6824], ["O", 0.376, 0.041, 0.4258], ["Hf", 0.7424, 0.6045, 0.2995], ["Hf", 0.3513, 0.1204, 0.8286], ["Hf", 0.4729, 0.6331, 0.6718], ["O", 0.477, 0.4455, 0.6784], ["Hf", 0.8138, 0.6036, 0.7296], ["O", 0.4058, 0.1303, 0.3239], ["Ga", 0.2431, 0.0081, 0.4756], ["H", 0.6667, 0.1386, 0.2007], ["H", 0.0785, 0.5626, 0.2974], ["H", 0.873, 0.6805, 0.2045], ["H", 0.8803, 0.8908, 0.3264], ["H", 0.6365, 0.6473, 0.866], ["H", 0.3294, 0.9711, 0.9124], ["H", 0.4553, 0.3538, 0.8972], ["H", 0.4531, 0.8289, 0.8572]]}, "structure_after_r2scan": {"lattice_angstrom": [[11.0, 0.0, 0.0], [-5.5, 9.526, 0.0], [0.0, 0.0, 25.232]], "sites_fractional": [["Mo", 0.1788, 0.737, 0.0509], ["S", 0.8466, 0.4052, 0.9878], ["S", 0.8468, 0.4057, 0.1118], ["Mo", 0.3469, 0.0724, 0.0502], ["S", 0.0143, 0.7381, 0.988], ["S", 0.0123, 0.7387, 0.112], ["Mo", 0.1798, 0.2382, 0.0496], ["S", 0.8475, 0.9056, 0.9872], ["S", 0.847, 0.9056, 0.1113], ["Mo", 0.3464, 0.5721, 0.0501], ["S", 0.0137, 0.2389, 0.9875], ["S", 0.0132, 0.2379, 0.1114], ["Mo", 0.5132, 0.9047, 0.0504], ["S", 0.1797, 0.572, 0.9882], ["S", 0.1793, 0.5703, 0.1124], ["Mo", 0.5131, 0.4057, 0.0504], ["S", 0.1814, 0.072, 0.9876], ["S", 0.1796, 0.0719, 0.1117], ["Mo", 0.6802, 0.7397, 0.0493], ["S", 0.3468, 0.406, 0.988], ["S", 0.3456, 0.4047, 0.1119], ["Mo", 0.8472, 0.072, 0.0493], ["S", 0.5124, 0.739, 0.9878], ["S", 0.5138, 0.7384, 0.1119], ["Mo", 0.6799, 0.2395, 0.05], ["S", 0.3446, 0.9023, 0.99], ["S", 0.3467, 0.9053, 0.1125], ["Mo", 0.8471, 0.5722, 0.0497], ["S", 0.5135, 0.2405, 0.9889], ["S", 0.5134, 0.2394, 0.1122], ["Mo", 0.0137, 0.9053, 0.0495], ["S", 0.6798, 0.5719, 0.9877], ["S", 0.6804, 0.5735, 0.1111], ["Mo", 0.0132, 0.4049, 0.0498], ["S", 0.6791, 0.072, 0.988], ["S", 0.6812, 0.0724, 0.1113], ["O", 0.6751, 0.4033, 0.5592], ["Hf", 0.9578, 0.8884, 0.8109], ["O", 0.4215, 0.7588, 0.3343], ["Hf", 0.1147, 0.449, 0.5931], ["O", 0.1676, 0.8214, 0.3488], ["Hf", 0.9039, 0.338, 0.7199], ["O", 0.4269, 0.7881, 0.6678], ["O", 0.0446, 0.9182, 0.4415], ["O", 0.1961, 0.8174, 0.508], ["O", 0.1946, 0.1644, 0.6824], ["Hf", 0.3978, 0.4262, 0.4462], ["O", 0.8683, 0.5633, 0.352], ["O", 0.3371, 0.5448, 0.5009], ["O", 0.421, 0.0753, 0.8968], ["O", 0.1443, 0.0108, 0.5368], ["O", 0.511, 0.1283, 0.777], ["Hf", 0.4003, 0.9004, 0.7523], ["Hf", 0.7776, 0.7791, 0.6181], ["Hf", 0.1282, 0.9377, 0.6881], ["O", 0.5614, 0.6509, 0.5976], ["O", 0.7992, 0.6825, 0.437], ["O", 0.7548, 0.1699, 0.676], ["O", 0.2946, 0.726, 0.4198], ["Ga", 0.7198, 0.0665, 0.4055], ["O", 0.6179, 0.4471, 0.7666], ["O", 0.9901, 0.8887, 0.6275], ["Ga", 0.1856, 0.1881, 0.5426], ["Hf", 0.7532, 0.3317, 0.6173], ["Hf", 0.9155, 0.4221, 0.3878], ["Hf", 0.0979, 0.6818, 0.8053], ["Hf", 0.78, 0.5343, 0.4935], ["Hf", 0.1573, 0.2039, 0.7637], ["O", 0.4716, 0.6129, 0.4081], ["O", 0.0276, 0.2775, 0.7469], ["Hf", 0.6405, 0.9625, 0.6605], ["O", 0.7968, 0.3062, 0.329], ["Ga", 0.3043, 0.3218, 0.6472], ["O", 0.2525, 0.6917, 0.7507], ["O", 0.0303, 0.765, 0.7346], ["O", 0.7845, 0.7353, 0.7669], ["O", 0.62, 0.6686, 0.3088], ["O", 0.0208, 0.9972, 0.7413], ["O", 0.9411, 0.6, 0.5472], ["O", 0.266, 0.4702, 0.6453], ["O", 0.5214, 0.9508, 0.5879], ["Ga", 0.5184, 0.6396, 0.5267], ["Hf", 0.0259, 0.274, 0.4777], ["Ga", 0.4105, 0.2799, 0.3488], ["Hf", 0.6082, 0.1999, 0.3017], ["O", 0.4278, 0.1516, 0.513], ["O", 0.7879, 0.6266, 0.6577], ["O", 0.8814, 0.0654, 0.4939], ["O", 0.2026, 0.2569, 0.4728], ["O", 0.2395, 0.6506, 0.5704], ["O", 0.5714, 0.6254, 0.843], ["Ga", 0.4911, 0.2636, 0.5702], ["O", 0.5886, 0.0457, 0.3551], ["O", 0.4611, 0.7912, 0.8228], ["O", 0.451, 0.3164, 0.8607], ["Ga", 0.5461, 0.1938, 0.4543], ["O", 0.9817, 0.7419, 0.846], ["O", 0.0801, 0.2611, 0.5661], ["Hf", 0.1809, 0.6294, 0.4853], ["Hf", 0.3639, 0.9072, 0.3661], ["Hf", 0.0511, 0.8023, 0.5651], ["O", 0.7362, 0.3795, 0.699], ["O", 0.641, 0.8207, 0.5035], ["O", 0.7757, 0.2125, 0.5659], ["Hf", 0.6477, 0.8034, 0.7845], ["Ga", 0.3394, 0.8159, 0.6095], ["Hf", 0.2845, 0.5686, 0.3698], ["O", 0.4698, 0.6256, 0.7519], ["O", 0.9686, 0.4246, 0.6462], ["O", 0.3476, 0.3005, 0.579], ["O", 0.7332, 0.9037, 0.3986], ["O", 0.1896, 0.8391, 0.624], ["Ga", 0.4745, 0.4485, 0.8067], ["O", 0.0364, 0.4349, 0.5181], ["O", 0.891, 0.2283, 0.4143], ["O", 0.3147, 0.3779, 0.3652], ["O", 0.1301, 0.4523, 0.4254], ["O", 0.1477, 0.0813, 0.8287], ["O", 0.8459, 0.7729, 0.5394], ["O", 0.1755, 0.5898, 0.8478], ["O", 0.7385, 0.3665, 0.4474], ["O", 0.5385, 0.221, 0.6356], ["Ga", 0.5855, 0.7573, 0.3606], ["O", 0.2867, 0.412, 0.8011], ["O", 0.579, 0.3761, 0.3093], ["O", 1.0, 0.6035, 0.4409], ["O", 0.7975, 0.5798, 0.2303], ["O", 0.5695, 0.5136, 0.4951], ["Hf", 0.8343, 0.8647, 0.469], ["Hf", 0.994, 0.7533, 0.3896], ["O", 0.6274, 0.0753, 0.4665], ["O", 0.8958, 0.7962, 0.328], ["Hf", 0.6897, 0.0198, 0.536], ["O", 0.6015, 0.1342, 0.2308], ["O", 0.7664, 0.9609, 0.6027], ["Hf", 0.5212, 0.2645, 0.7185], ["O", 0.0942, 0.5114, 0.3315], ["O", 0.3339, 0.9995, 0.703], ["Ga", 0.3025, 0.5891, 0.8002], ["O", 0.36, 0.2432, 0.7658], ["O", 0.9361, 0.5043, 0.7653], ["O", 0.4731, 0.3005, 0.4193], ["O", 0.8055, 0.9216, 0.8329], ["O", 0.2661, 0.8987, 0.8097], ["O", 0.6049, 0.9432, 0.7428], ["O", 0.6714, 0.7969, 0.6843], ["O", 0.3704, 0.0193, 0.4286], ["Hf", 0.7364, 0.5841, 0.3013], ["Hf", 0.3533, 0.1075, 0.829], ["Hf", 0.4699, 0.6142, 0.6738], ["O", 0.4731, 0.4256, 0.6798], ["Hf", 0.8133, 0.5875, 0.7318], ["O", 0.3987, 0.1101, 0.3274], ["Ga", 0.2373, 0.9899, 0.4778], ["H", 0.6507, 0.1214, 0.2019], ["H", 0.0745, 0.5446, 0.2991], ["H", 0.7728, 0.5908, 0.1948], ["H", 0.8775, 0.8726, 0.325], ["H", 0.6396, 0.6317, 0.8685], ["H", 0.3932, 0.9789, 0.904], ["H", 0.4898, 0.3393, 0.8958], ["H", 0.4556, 0.8039, 0.8603]]}, "definitions": "The barrier for holes is the channel's valence edge less the insulator's, and that for electrons is the insulator's conduction edge less the channel's. By our own rule, the glass's valence edge passes over one filled level for every 20 anions, which in oxides usually puts it 0.2 to 0.7 eV under the highest, and with nitrogen can put it further. Its conduction edge passes over up to as many empty levels that are spread over fewer than ten atoms.", "run_times": ["r²SCAN and HSE06 on the channel in our DFT code, 2 runs (3 to 12 atoms): 8 to 30 s each on 16 vCPUs (AMD EPYC, Intel Xeon).", "melt, quench and vibrations of the glass with PET-MAD, 6 runs (114 atoms): 1,248 to 3,515 s each on 4 vCPUs (AMD EPYC, Intel Xeon).", "r²SCAN relaxation of the glass in our DFT code, 6 runs (114 atoms): 141 to 385 s each on 16 vCPUs (AMD EPYC).", "levels of the glass in our DFT code, once with HSE06 and twice with dielectric-dependent PBE0, 6 runs (114 atoms): 635 to 1,113 s each on 16 vCPUs (AMD EPYC, Intel Xeon).", "melt and quench of the film with PET-MAD, 16 runs (126 atoms): 1,435 to 2,856 s each on 4 vCPUs (AMD EPYC, Intel Xeon).", "relaxation of the sheet on the film with PET-MAD and D3, 16 runs (162 atoms): 470 to 765 s each on 4 vCPUs (AMD EPYC).", "r²SCAN+rVV10 relaxation of the stack in our DFT code, 16 runs (162 atoms): 79 to 251 s each on 16 vCPUs (AMD EPYC, Intel Xeon)."]}